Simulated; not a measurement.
{"formula": "CdBeSe2", "space_group": "Pna2_1", "property": "point defect", "of": {"defect": "Se vacancy", "site": ["Se", "4a", 0.109, 0.1518, 0.5961]}, "method": {"name": "HSE06 supercell at one k-point, with the atoms held where r²SCAN left them after a search in PBEsol, and corrected for its size", "program": "VASP 6.6.1, with our DFT code for the band gap and the permittivities, and pydefect 0.10.1 for the correction", "known_error": "Seven anion vacancies' levels were 0.5 eV from measured ones on average."}, "notes": ["The remaining notes are on the crystal's structure and ground state.", "The gap in r²SCAN is typically 20 to 30% too narrow, by our tests."], "caution": "Some of these results are doubtful; see the notes after them.", "values": {"host_band_gap_eV": 2.81, "stable_charges": [2, 0], "transition_levels": [{"charges": "+2/0", "above_valence_band_eV": 1.34, "below_conduction_band_eV": 1.48}]}, "structure": {"cell": {"a": 6.785, "b": 8.032, "c": 6.525}, "sites": [["Cd", "4a", 0.0887, 0.1227, 0], ["Be", "4a", 0.0719, 0.6258, 0.0014], ["Se", "4a", 0.0534, 0.5982, 0.6575], ["Se", "4a", 0.109, 0.1518, 0.5961]], "relaxed_in": "r²SCAN", "starting_structure": "a calculated one from the Alexandria database"}, "ground_state": {"method": "r²SCAN", "program": "our DFT code", "energy_above_hull_meV_per_atom": 26, "magnetic_order": "none"}, "notes_on_the_results": {"notes": ["Charges from +2 to −2 were calculated, in a supercell of 64 atoms whose images lie 12.4 Å apart. There, at one mean-value k-point, away from Γ, VASP relaxed 15 defect structures with PBEsol, and then, with r²SCAN, the best at each charge that the defect held. A relaxation stops, often at its first step in the second functional, once it is predicted to gain under 4 meV more in the first or 8 meV in the second, and that gain is counted. One that runs out of steps may have up to 50 meV left. The size correction (after Kumagai and Oba) uses a static permittivity of 9.0 to 9.7 by axis. Of two sites it is on the one that is lowest at a charge of +2, by 0.15 eV in PBEsol. Its other charges were started only there, and on another site its levels may differ.", "VASP then ran HSE06 on five of the defect's structures and on the perfect cell, with the atoms held. Those are the states that were stable in r²SCAN or might become so, and the hybrid hasn't tested any other charge. The valence-band top is the perfect cell's highest level, moved by r²SCAN's step from its k-point to the true top, and the gap of 2.8 eV is HSE06's by our DFT code.", "As the Fermi level rises through the gap, the defect's charge goes from +2 to 0. (+2/0) lies 1.34 eV above the valence-band top and 1.48 eV below the conduction-band bottom. It takes more than one electron at once (negative U), and there the charge +1 lies 0.33 eV higher. No negative state was found to be stable in the gap (though the crossing (0/−1) lies only 0.21 eV inside the conduction band).", "Counting from the valence-band top, the study from r²SCAN's energies, in the same gap, has (+2/0) at 1.18 eV.", "At a charge of +2, its 2 nearest Be (at first 2.26 Å away) move about 0.6 Å outwards, and its 2 nearest Cd (at first 2.65 Å away) move about 0.6 Å outwards. At a charge of 0, its 2 nearest Be (at first 2.26 Å away) move about 0.5 Å outwards, and its 2 nearest Cd (at first 2.65 Å away) move about 0.7 Å inwards.", "HSE06 often makes so wide a gap too narrow, by a few tenths of an eV or, in the widest, by over 2 eV, so levels may lie further from one edge or both than is given, and one just inside the true gap may be missed."]}, "run_times": {"this_property": ["Our DFT code, r²SCAN single point (16 atoms, 36 k-points): 16 s on 4 vCPUs (AMD EPYC).", "Our DFT code, HSE06 single point (16 atoms, 36 k-points): 1.8 min on 16 vCPUs (AMD EPYC).", "Our DFT code, r²SCAN single point with band energies (16 atoms, 54 k-points, bands at 4 k-points): 22 s on 4 vCPUs (AMD EPYC).", "Our DFT code, r²SCAN DFPT Γ-point phonons, permittivity and Born charges with their ground state (16 atoms, 48 k-points, further k-points of its own for the field's response): 2.9 min on 16 vCPUs (AMD EPYC).", "pydefect, finite-size charge corrections, 19 runs: 2 to 3 s each on 4 vCPUs, summing to 47 s.", "Its runs, timed or not, include those on the perfect crystal, and the semilocal search for the defect's structures."]}}